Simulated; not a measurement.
{"formula": "WO2Cl2", "space_group": "Pmc2_1", "property": "phonon spectrum", "method": {"name": "harmonic phonons by finite displacements in r²SCAN+rVV10", "program": "Our DFT code for the forces and phonopy 4.13 for the interpolation, with our own scripts for the force constants and sums", "known_error": "In our tests of r²SCAN, 11 of 136 crystals with a measured structure had an imaginary mode, and in 7 crystals whose lowest mode was at 20i to 73i cm⁻¹, VASP's lay within 9 cm⁻¹ of it."}, "notes": ["The force constants are from frozen waves at 8 distinct wavevectors, on a superlattice that is at least 7 Å across.", "The LO–TO splitting is from Born charges and ε∞ found by perturbation theory in our DFT code with r²SCAN.", "The zone's boundary is listed only where a wave doubles the cell.", "The dispersion's lines are in the reciprocal axes of the conventional cell, and run from Γ up to the wave that doubles the primitive cell. A point with * is interpolated, which is least sure for the lowest branches, and can make a real mode imaginary. At ζ = 0 the longitudinal modes have their shift for that direction. On a superlattice under 10 Å across, a low mode with * can be off by half or more, as one was in our test of HfVGe.", "A negative frequency is an imaginary one.", "Wavevectors q are in the reciprocal axes of the conventional cell.", "The values leave out spin–orbit coupling.", "The remaining notes are on the crystal's structure and ground state.", "The gap in r²SCAN+rVV10 is typically 20 to 30% too narrow, by our tests."], "caution": "Some of these results are doubtful; see the notes after them.", "structure": {"cell": {"a": 7.978, "b": 3.865, "c": 7.623}, "sites": [["W", "2a", 0, 0.0554, 0], ["O", "2a", 0, 0.0071, 0.2308], ["O", "2a", 0, 0.4925, 0.483], ["Cl", "4c", 0.2838, 0.0165, 0.4664]], "relaxed_in": "r²SCAN+rVV10", "starting_structure": "a calculated one from the Materials Project"}, "values": {"has_imaginary_modes": true, "most_imaginary_frequency_cm-1": -52, "most_imaginary_at": "q = (1/2, 1/2, 0)", "highest_frequency_cm-1": 1047, "optical_frequencies_at_gamma_cm-1": [51, 61, 72, 118, 125, 128, 128, 131, 133, 146, 220, 271, 291, 314, 332, 336, 341, 365, 371, 379, 380, 380, 404, 710, 780, 798, 1002], "frequencies_at_zone_boundary_cm-1": {"q = (1/2, 1/2, 0)": [-52, 48, 51, 56, 58, 77, 113, 117, 120, 125, 134, 138, 194, 233, 239, 291, 342, 345, 348, 351, 365, 365, 368, 372, 384, 433, 728, 872, 1006, 1044], "q = (0, 1/2, 0)": [-52, 47, 49, 56, 58, 69, 110, 114, 121, 127, 132, 140, 195, 235, 242, 292, 337, 342, 347, 349, 357, 363, 373, 374, 379, 433, 728, 872, 1012, 1047], "q = (1/2, 0, 0)": [-10, -10, 32, 53, 59, 79, 117, 123, 128, 130, 130, 134, 145, 219, 271, 291, 314, 332, 337, 342, 368, 376, 378, 378, 406, 419, 710, 780, 798, 996], "q = (0, 0, 1/2)": [14, 14, 44, 44, 108, 108, 110, 110, 128, 128, 137, 137, 176, 176, 295, 295, 326, 326, 344, 344, 362, 362, 377, 377, 392, 392, 778, 778, 965, 965], "q = (1/2, 0, 1/2)": [34, 34, 42, 42, 109, 109, 111, 111, 130, 130, 135, 135, 172, 172, 293, 293, 327, 327, 339, 339, 372, 372, 383, 383, 397, 397, 777, 777, 942, 942], "q = (0, 1/2, 1/2)": [46, 46, 59, 59, 102, 102, 119, 119, 123, 123, 142, 142, 191, 191, 246, 246, 335, 335, 353, 353, 368, 368, 372, 372, 407, 407, 834, 834, 1027, 1027], "q = (1/2, 1/2, 1/2)": [48, 48, 65, 65, 101, 101, 117, 117, 127, 127, 142, 142, 190, 190, 243, 243, 340, 340, 357, 357, 362, 362, 376, 376, 407, 407, 834, 834, 1023, 1023]}, "dispersion_cm-1": {"(ζ, 0, 0)": {"ζ = 0": [0, 0, 0, 51, 61, 72, 118, 125, 128, 128, 131, 133, 146, 220, 271, 291, 314, 332, 336, 341, 365, 371, 380, 380, 403, 418, 710, 780, 798, 1002], "ζ = 1/4*": [-7, -7, 22, 52, 60, 76, 117, 124, 129, 129, 130, 134, 146, 219, 271, 291, 314, 332, 337, 341, 366, 373, 378, 380, 405, 419, 710, 780, 798, 999], "ζ = 1/2": [-10, -10, 32, 53, 59, 79, 117, 123, 128, 130, 130, 134, 145, 219, 271, 291, 314, 332, 337, 342, 368, 376, 378, 378, 406, 419, 710, 780, 798, 996]}, "(0, ζ, 0)": {"ζ = 0": [0, 0, 0, 51, 61, 72, 119, 125, 128, 128, 133, 136, 146, 220, 271, 312, 314, 332, 336, 347, 365, 371, 379, 380, 383, 404, 710, 798, 929, 1002], "ζ = 1/4*": [-13, 40, 53, 66, 101, 105, 108, 119, 120, 129, 133, 140, 160, 204, 245, 290, 324, 338, 339, 361, 363, 368, 369, 375, 394, 411, 726, 840, 977, 1018], "ζ = 1/2": [-52, 47, 49, 56, 58, 69, 110, 114, 121, 127, 132, 140, 195, 235, 242, 292, 337, 342, 347, 349, 357, 363, 373, 374, 379, 433, 728, 872, 1012, 1047]}, "(0, 0, ζ)": {"ζ = 0": [0, 0, 0, 51, 61, 72, 118, 128, 128, 131, 133, 134, 147, 220, 291, 297, 314, 336, 341, 342, 365, 371, 379, 380, 381, 404, 774, 780, 912, 1002], "ζ = 5/24*": [-3, 22, 39, 48, 71, 84, 118, 127, 128, 129, 132, 138, 147, 212, 292, 297, 316, 335, 342, 343, 358, 375, 379, 379, 380, 402, 775, 780, 925, 996], "ζ = 1/4*": [-3, 26, 35, 50, 78, 87, 117, 125, 128, 128, 132, 139, 148, 209, 292, 297, 317, 335, 342, 343, 357, 374, 378, 379, 381, 401, 776, 780, 930, 993], "ζ = 1/2": [14, 14, 44, 44, 108, 108, 110, 110, 128, 128, 137, 137, 176, 176, 295, 295, 326, 326, 344, 344, 362, 362, 377, 377, 392, 392, 778, 778, 965, 965]}}, "density_of_states": {"bin_width_cm-1": 100, "percent_of_modes": [18, 26, 9, 31, 3, 0, 0, 4, 4, 3, 3], "percent_imaginary": 0.6}, "mean_frequency_cm-1": null, "zero_point_energy_meV_per_atom": null, "vibrational_entropy_J_per_K_mol_atoms": null, "isochoric_heat_capacity_J_per_K_mol_atoms": null}, "ground_state": {"method": "r²SCAN+rVV10", "program": "our DFT code", "energy_above_hull_meV_per_atom": 17, "magnetic_order": "none"}, "notes_on_the_results": {"notes": ["There are imaginary modes at 3 of the 8 wavevectors that were calculated. The lowest calculated mode is 52i cm⁻¹ at q = (1/2, 1/2, 0). It has 93% of its kinetic energy on O. O moves furthest. So the crystal would distort at 0 K, unless zero-point motion prevents it. Heat can make such a structure stable, which harmonic phonons can't show.", "The optical frequencies at Γ are without the shift of the longitudinal modes, which takes none above the highest.", "The sums over the modes don't count as values, since they need every mode to be real. With every imaginary mode, which is 0.6% of all, taken as a real one of the same size, the sums over the zone give a mean frequency of 308 cm⁻¹, a zero-point energy of 57.3 meV per atom, and at 298 K an entropy of 27.5 and a heat capacity of 20.1 J/(K·mol of atoms). The lowest gap in the spectrum runs from 433 to 710 cm⁻¹.", "The remaining notes are on the crystal's structure and ground state.", "The crystal lies 17 meV per atom above another structure of this formula, one from our own calculations in space group Cc."]}, "run_times": {"this_property": ["Our DFT code, r²SCAN+rVV10 single point (10 atoms, 96 k-points): 25 s on 4 vCPUs (AMD EPYC).", "Our DFT code, r²SCAN+rVV10 single point, 81 runs: from 8 s (10 atoms, 96 k-points) to 17 s (20 atoms, 48 k-points) on 16 vCPUs (AMD EPYC), summing to 17 min.", "Our DFT code, r²SCAN DFPT permittivity and Born charges with their ground state (10 atoms, 72 k-points, further k-points of its own for the field's response): 21 s on 16 vCPUs (AMD EPYC).", "phonopy, phonon spectrum and thermal properties from given force constants (10 atoms): 2 s on 4 vCPUs (AMD EPYC).", "phonopy, phonon density of states from given force constants (10 atoms): 2 s on 4 vCPUs (AMD EPYC).", "phonopy, phonon dispersion from given force constants (10 atoms): 1 s on 4 vCPUs (AMD EPYC).", "Together these used 4.8 vCPU-hours."]}}